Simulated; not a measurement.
{"title": "HCl splitting its H–Cl bond, from starts over Mg and O, on bare MgO(100)", "sort": "an etchant's dissociation", "process": "chemical etching, by neutral molecules or atoms in a vacuum, with no ions, light or solvent", "equation": "the surface + HCl(g) → Cl (on 1 Mg) + H (on 1 O)", "notation": "A star marks an atom that is bound to the rest of the solid, a dot a dangling bond, and (g) one molecule or atom in the gas.", "surface": "bare MgO(100).", "molecules": ["HCl, hydrogen chloride"], "series": [{"series": "A molecule parts over two of the surface's atoms (the proton's relay: none; the surface: bare MgO(100); the atoms to which its halves are drawn: Mg and O)", "what_changes": "the etchant", "here": "HCl"}, {"series": "A molecule parts over two of the surface's atoms (the etchant: HCl; the proton's relay: none; the atoms to which its halves are drawn: a cation and O)", "what_changes": "the surface and its site", "here": "bare MgO(100); Mg and O"}, {"series": "A molecule parts over two of the surface's atoms (the etchant: HCl; the proton's relay: none; the surface: bare MgO(100); the atoms to which its halves are drawn: Mg and O; the earlier steps' gas: HCl)", "what_changes": "the number of earlier steps on that atom", "here": "0"}], "method": {"slab": "The slab was cut from the bulk crystal, with 3 planes, of which the lowest is held. Its back is bare and relaxed. For this record DFT relaxed all but the 32 held atoms of the slab's 96 (Mg₄₈O₄₈), in a periodic cell of 11.87 by 11.87 Å at 90° (1.41 nm²) that is 20 Å high. The cell's sides and the held atoms' places were set beforehand, with our DFT code, another plane-wave PAW code.", "dft": "Plane-wave PAW DFT in VASP 6.6.1, with a cutoff of 500 eV, the Γ point alone, Gaussian smearing of 0.01 eV and a dipole correction. Each gas is one molecule in a box, at the same cutoff. The PAW datasets are VASP's Cl_h, H_GW, Mg and O_GW_new, whose projectors are applied in real space on slabs. Structures were converged on r²SCAN+rVV10's own forces, to 0.03 eV/Å unless a doubt says otherwise, by our optimiser, in which a learned potential only chooses the next point. Each energy is then a single point from a fresh start, with its total moment held at a whole number. Where a closed shell on a slab had orbitals that polarise easily, or a narrow gap, a start with opposed moments was tried too, and a triplet if that won, if the gap was narrow or, in r²SCAN+rVV10, if one atom had filled and empty levels close together. A molecule with a small gap was tried at other total moments. Other methods began from r²SCAN+rVV10's moments, and on a slab kept an open shell's total. The lowest state is given, and that search can miss a lower one. The values in HSE06-D3(BJ), rev-vdW-DF2 and RPBE are such single points on r²SCAN+rVV10's structures, and not those methods' own minima or saddles. RPBE has no dispersion term, so can put a state that dispersion binds, as it does a large adsorbed molecule, far too high. Short launches in RPBE start each run, seed its spins, and print the charges of r²SCAN+rVV10's orbitals, which they then hold still. Their energies and forces, of which VASP can warn, aren't used. HSE06's exact exchange is on VASP's coarser grid (PRECFOCK = Fast), which by an estimate puts about 1% of such cases off by 0.02 to 0.05 eV, or over 10% of a small value.", "search": "Paths were searched with the potential PET-MAD (PET-MAD-S 1.6, learned from r²SCAN without spin), with D3(BJ) added. From 4 choices of reacting atoms it relaxed 80 poses with the bonds half made, tried to climb from 4 of them to saddles, and drove the bonds from 10 other starts, and found 10 paths, repeats included. One of the lowest paths was then tried in DFT. A lower path, or another reaction altogether, may exist. Any barrier between the gas and the path's start wasn't searched for in DFT. Beside those counts, a second search from 24 new starts, with another learned potential, offered DFT no further path.", "zero_point_terms": "They are harmonic, from the vibrations of 12 atoms at and around the reacting bonds, with all the others held. DFT's are from central differences of 0.03 Å, which soften the turning of an X–H, so that a free H₂'s or HF's reads up to about 200i cm⁻¹. "}, "known_errors": ["This sort of step hasn't been checked against measurements. Where 17 saddles from the same search were set against experiments, mostly for small molecules on silicon and metals, r²SCAN+rVV10's energy from the gas was off by 0.38 eV on average (70% of their mean size), and too low in 16. These checks, and any counts of repeated searches, are from calculations in our DFT code, another code. The quickest 26 of 28 steps that were searched afresh in both codes had the same sort of outcome, though in one a search found only a part of the path. Their r²SCAN+rVV10 barriers and other energies differed by a mean 0.018 eV (under 2%), and by at most 0.05 eV but for two reaction energies (0.13 and 0.28 eV), whose searches probably found different products. The other 2 weren't compared.", "In a random 44 steps with a whole barrier, a harder search from another seed moved that by a mean 0.04 eV (3%), and lowered no highest saddle by over 0.05 eV, but in two it found only a barrier 0.3 or 0.5 eV (5 or 48%) higher. Of eight with a partial or stray path, it lowered one by 1.05 eV (75% of those barriers' mean). Of 11 with no barrier, it gave a saddle in one. ", "Energies are electronic ones, extrapolated to no smearing, with no zero-point, thermal or entropy terms and no spin–orbit coupling. They hold for this slab and coverage, and the slab's size wasn't varied for this case."], "reacting_bonds": {"mechanism_searched": "The molecule's Cl is drawn towards Mg, but may end elsewhere. Its H is drawn towards O, but may end elsewhere.", "site_and_mechanism": "over two bonded atoms", "bonds_to_break": ["Cl97–H98"], "pairs_that_the_search_drew_together": ["Mg65–Cl97", "O81–H98"]}, "outcome": "No barrier was found along this path. DFT followed it downhill to the reacted state. It starts 0.19 eV below the reactants apart, with the gas's nearest atom 2.8 Å from one of the surface's.", "values": [{"quantity": "barrier from the path's start to its end", "definition": "No saddle was found, in r²SCAN+rVV10. The other methods didn't test that.", "eV": {"r²SCAN+rVV10": 0.0}}, {"quantity": "reaction energy", "definition": "The energy of the path's end less that of the reactants apart. It's negative where the step releases energy. The product is the minimum in which this path ends, and may not be the lowest.", "eV": {"r²SCAN+rVV10": -1.35, "HSE06-D3(BJ)": -1.46, "rev-vdW-DF2": -1.15, "RPBE": -0.79}, "agreement": "The slab's 3 methods with dispersion agree on the sign, and span 0.31 eV, or 23% of r²SCAN+rVV10's value. RPBE, without dispersion, has the same sign as r²SCAN+rVV10.", "zero_point_term_to_add_eV": {"r²SCAN+rVV10": 0.12}}], "notes": ["A separate search over sites and conformers found no product of this equation alone that lies more than 0.05 eV below this path's."], "states": {"about": "All of these are r²SCAN+rVV10's, unless a key names another method. An atom's number is its place in the cell, and a bonded neighbour is any atom within about 1.3 times the sum of the covalent radii, which at a saddle can be a mere contact. Energies count from the surface before the step, with any arriving gas far away. Stiff vibrations are the harmonic ones above 1300 cm⁻¹, of the atoms around the reacting bonds alone. A slab's gap and edges are those of the whole thin slab at its k-points, surface states and underside included, so they aren't the material's own. Where a molecule has no bound empty level, its LUMO is a state of its box. The dipole is the whole cell's, and is positive where its positive end is on top. Bader's charges are from VASP's smooth valence density, in basins that critic2 found, and in tests lay up to 0.23 e from those of our DFT code (about 6% of Si's, and 10% of H's). ", "in_order": [{"state": "the surface before the step", "is": "a minimum", "bonded_neighbours_Å": {"Mg65": "O49 2.07, O84 2.10, O93 2.10, O96 2.10, O81 2.10", "O81": "Mg69 2.10, Mg70 2.10, Mg66 2.10, Mg65 2.10, Mg33 2.12"}, "bader_charges_e": {"Mg65": 1.68, "O81": -1.67}, "gap_eV": {"r²SCAN+rVV10": 4.07, "HSE06-D3(BJ)": 4.86}, "band_edges_from_the_vacuum_eV": {"r²SCAN+rVV10": {"highest_filled": -5.47, "lowest_empty": -1.4}, "HSE06-D3(BJ)": {"highest_filled": -6.12, "lowest_empty": -1.26}}, "dipole_e_Å": -0.02}, {"state": "the arriving gas", "is": "a molecule of HCl", "lengths_Å": {"Cl97–H98": 1.28}, "stiff_vibrations_per_cm": [2979], "bonded_neighbours_Å": {"Cl97": "H98 1.28", "H98": "Cl97 1.28"}, "bader_charges_e": {"Cl97": -0.3, "H98": 0.3}, "homo_lumo_gap_eV": {"r²SCAN+rVV10": 7.79, "HSE06-D3(BJ)": 8.3}}, {"state": "the path's start", "is": "no minimum, but the point from which DFT's free relaxation began, as the potential's search placed it", "energy_eV": -0.19, "lengths_Å": {"Cl97–H98": 1.29, "Mg65–Cl97": 4.17, "O81–H98": 2.75}}, {"state": "the path's end", "is": "a minimum", "energy_eV": -1.35, "lengths_Å": {"Cl97–H98": 1.91, "Mg65–Cl97": 2.48, "O81–H98": 1.01}, "stiff_vibrations_per_cm": [2861], "bonded_neighbours_Å": {"Mg65": "O96 2.01, O84 2.12, O93 2.12, O49 2.24, O81 2.35, Cl97 2.48", "O81": "H98 1.01, Mg70 2.09, Mg66 2.19, Mg69 2.20, Mg33 2.23, Mg65 2.35", "Cl97": "Mg65 2.48", "H98": "O81 1.01"}, "bader_charges_e": {"Mg65": 1.68, "O81": -1.57, "Cl97": -0.82, "H98": 0.62, "sum over the atoms from the gas": -0.2}, "gap_eV": {"r²SCAN+rVV10": 4.15, "HSE06-D3(BJ)": 4.9}, "dipole_e_Å": -0.7}]}, "structures": {"about": "Positions in Å of the reacting groups and the atoms that hold them, with the vacuum along +z. The minima and saddles are r²SCAN+rVV10's. The slab is periodic in its plane, so two bonded atoms may be printed a cell apart.", "the path's start": "Mg33 13.33 13.34 8.12; O49 11.85 11.86 8.12; Mg65 11.84 11.85 10.20; Mg66 11.84 14.83 10.19; Mg69 14.82 11.85 10.19; Mg70 14.82 14.83 10.19; O81 13.33 13.34 10.29; O84 13.33 10.38 10.23; O93 10.36 13.34 10.23; O96 10.36 10.37 10.23; Cl97 12.74 12.65 14.19; H98 13.08 13.03 13.01", "the path's end": "Mg33 13.32 13.33 8.08; O49 11.86 11.87 8.14; Mg65 11.75 11.76 10.37; Mg66 11.78 14.88 10.20; Mg69 14.88 11.79 10.19; Mg70 14.88 14.90 10.19; O81 13.41 13.42 10.31; O84 13.35 10.37 10.19; O93 10.36 13.36 10.20; O96 10.33 10.34 10.22; Cl97 12.34 12.30 12.72; H98 13.20 13.20 11.27"}, "run_times": ["search for the step's paths with the learned potential PET-MAD and D3(BJ) (98 atoms): 366 s on 16 vCPUs (AMD EPYC).", "starts for a second search with the learned potential PET-MAD and D3(BJ) (98 atoms): 171 s on 8 vCPUs (AMD EPYC).", "searches for saddles and their ends with a learned potential, and not DFT (98 atoms): 7 s on one shared H100.", "r²SCAN+rVV10 relaxation in VASP, with the learned potential PET-MAD choosing the steps, 3 runs (96 to 98 atoms): 263 to 387 s each on 16 vCPUs (AMD EPYC, Intel Xeon).", "r²SCAN+rVV10 single point in VASP, after a rough start in RPBE, 5 runs (96 to 98 atoms): 157 to 225 s each on 32 vCPUs (AMD EPYC).", "r²SCAN+rVV10 relaxation of a molecule in VASP, with the learned potential PET-MAD choosing the steps (2 atoms): 57 s on 8 vCPUs (AMD EPYC).", "r²SCAN+rVV10 single point of a molecule in VASP, after a rough start in RPBE (2 atoms): 91 s on 8 vCPUs (AMD EPYC).", "r²SCAN+rVV10 search for saddles and their ends in VASP, with the learned potential PET-MAD choosing the steps (98 atoms): 923 s on 32 vCPUs (AMD EPYC).", "search for the lowest product with the learned potential PET-MAD and D3(BJ) (98 atoms): 205 s on 16 vCPUs (AMD EPYC).", "rev-vdW-DF2 single point of a molecule in VASP, after a rough start in RPBE (2 atoms): 48 s on 8 vCPUs (AMD EPYC).", "RPBE single point of a molecule in VASP, after a rough start in RPBE (2 atoms): 26 s on 8 vCPUs (AMD EPYC).", "HSE06-D3(BJ) single point of a molecule in VASP, after a rough start in RPBE (2 atoms): 37 s on 8 vCPUs (AMD EPYC).", "rev-vdW-DF2 single point in VASP, after a rough start in RPBE, 2 runs (96 to 98 atoms): 154 to 202 s each on 16 vCPUs (AMD EPYC).", "RPBE single point in VASP, after a rough start in RPBE, 2 runs (96 to 98 atoms): 136 to 198 s each on 16 vCPUs (AMD EPYC).", "HSE06-D3(BJ) single point in VASP, after a rough start in RPBE, 2 runs (96 to 98 atoms): 163 to 253 s each on 32 vCPUs (Intel Xeon).", "r²SCAN+rVV10 force constants by finite differences in VASP, 2 runs (96 to 98 atoms): 2,661 to 2,798 s each on 32 vCPUs (AMD EPYC).", "r²SCAN+rVV10 force constants by finite differences in VASP (2 atoms): 359 s on 8 vCPUs (AMD EPYC)."]}